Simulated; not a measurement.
{"formula": "Cs2PdWSe4", "space_group": "Fddd", "property": "electric field gradients and quadrupole couplings", "method": {"name": "r²SCAN+rVV10", "program": "dft", "known_error": "In our tests on 74 crystals, 83 quadrupole couplings of various elements lay typically 10% from the measured ones, and within 25% four times in five, though small ones can be far off."}, "notes": ["The gradients are for atoms at rest. Vzz is the tensor's principal value of largest size. A coupling is the size of eQVzz/h, for the isotope's tabulated quadrupole moment Q (Stone, IAEA, INDC(NDS)-0833, 2021).", "Spin–orbit coupling is left out, which can move the gradients at and beside W. In our tests it moved some heavy elements' by next to nothing, and Bi's in Bi₂Se₃ by over half.", "We haven't compared a gradient at W with measurement, so the known error doesn't cover it."], "caution": "The crystal's structure or ground state is in some doubt; see the notes after the results.", "values": {"sites": {"Cs": {"Vzz_1e21_V_per_m2": -5.81, "asymmetry": 0.52, "Vzz_axis": "towards a neighbouring Se", "isotope": "133Cs", "quadrupole_coupling_size_MHz": 0.482, "highest_NQR_line_MHz": 0.1}, "Pd": {"Vzz_1e21_V_per_m2": null}, "W": {"Vzz_1e21_V_per_m2": -17.0, "asymmetry": 0.18}, "Se": {"Vzz_1e21_V_per_m2": -9.08, "asymmetry": 0.67}}}, "structure": {"origin_choice": 2, "cell": {"a": 5.762, "b": 14.488, "c": 24.714}, "sites": [["Cs", "16g", 0.125, 0.125, 0.3029], ["Pd", "8a", 0.125, 0.125, 0.125], ["W", "8b", 0.125, 0.125, 0.625], ["Se", "32h", 0.1012, 0.2779, 0.8192]], "relaxed_in": "r²SCAN+rVV10", "starting_structure": "a calculated one from the Alexandria database"}, "ground_state": {"method": "r²SCAN+rVV10", "program": "dft", "energy_above_hull_meV_per_atom": 14, "magnetic_order": "none"}, "notes_on_the_results": {"notes": ["In 10²¹ V/m², Vzz comes out as −5.12 (asymmetry 0.02) at Pd. That isn't given as a value, since it's what is left of large parts that cancel, on which our codes have disagreed.", "The remaining notes are on the crystal's structure and ground state.", "At its size, the gap in r²SCAN+rVV10 is typically 20 to 40% too narrow, by our tests, and can be under half the real one."]}, "run_times": {"this_property": ["r²SCAN+rVV10 single point with electric field gradients (16 atoms, 80 k-points): 25 s on 16 vCPUs (Intel Xeon)."]}}